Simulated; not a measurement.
{"defect": "Ga in place of Hf", "place": "5.8 Å into the amorphous HfO₂ from interface 1, amorphous In₃GaZn₂O₈ under amorphous HfO₂", "stack": "amorphous HfO₂ on amorphous In₃GaZn₂O₈", "series": ["Ga on the Hf site of amorphous HfO₂ in a stack of amorphous HfO₂ on amorphous In₃GaZn₂O₈, by its depth at interface 1, amorphous In₃GaZn₂O₈ under amorphous HfO₂"], "model": "The clean cell has 260 atoms and is 11.0 × 11.0 Å in the plane. It repeats 14 Å of amorphous In₃GaZn₂O₈ and 12 Å of amorphous HfO₂, with no vacuum. The periodic stack has 14 Å of amorphous In₃GaZn₂O₈ and 12 Å of amorphous HfO₂, with two abrupt interfaces and no hydrogen. Both glasses were melted and quenched together, with walls to keep their cations from mixing, on the learned potential NEP89, and then annealed on the learned potential PET-MAD, while a restraint kept the layers from polarising along the normal. This one was chosen from 8 that r²SCAN relaxed, by their energies, gaps, built-in fields and odd coordinations. It was quenched as InGaZnO₄, and In then replaced half of the Ga, evenly in depth and on the sites with more neighbours. r²SCAN aged it by keeping whichever of 812 local disturbances lowered it, and relaxed its atoms and its period at a fixed area. The glass rearranged on that replacement, with atoms moving by up to 2.3 Å, so a site may have other neighbours than in the InGaZnO₄ stack. The disorder of so small a cell leaves a built-in field of about 0.4 V/nm in the amorphous In₃GaZn₂O₈, in r²SCAN. It is one model of many possible local structures.", "method": "Plane-wave PAW DFT in our DFT code, with waves that fade out about a cutoff of 510 eV and end at 561, the one k-point (¼, ¼, ¼) and 0.01 eV of Gaussian smearing. The meta-GGA r²SCAN and the screened hybrid HSE06 each relaxed all the atoms, at a fixed lattice. The learned potential PET-MAD, which knows no charge, relaxed 44 starts near this site and proposed 11 forms. Rough neutral single points, and then the relaxed states' orbitals, suggested which charges could be stable with the Fermi level between about -0.5 and 3.9 eV on HSE06's scale below. No charge past ±4 was tried, nor past ±2 in a cell that differs from the clean one only by an O atom or an added H. r²SCAN relaxed the likeliest forms, and some that were built by rule, with the charge +1, 0 or −1. In each charge that it held, it also relaxed any new form among the lowest two that another learned potential found from those forms and 32 or more distortions. That search had two rounds, whose starts and forms are counted together, repeats included. The second had more and other distortions, and handed up to twice as many forms to r²SCAN. HSE06 relaxed the lowest of them and further starts, with the charge +1, 0 or −1. Each charge's lowest state was then solved again, in every functional, with a free spin and a search for lower electronic states. A charge counts only if it stays at the defect. Its periodic images are removed by this study's own solution of Komsa and Pasquarello's model, with a Gaussian charge and a fitted dipole between layers of calculated permittivity, lined up at the far atoms. As a check, HSE06 relaxed each state again in a cell of twice the area, without that search. A layer's band edges are calculated apart, in the same functional on a k-mesh, and lined up by the potential at its inner atoms. They are the bulk material's, and lack a thin layer's confinement, though a monolayer's are those of the lone sheet. A crystal's have r²SCAN's shift from spin–orbit coupling, which nothing else has, and a glass's lie in the tails of its bands. No energy has vibrations or temperature.", "known_errors": "Against 10 measured levels of dangling bonds at Si and SiC under SiO₂, HSE06 was 0.58 eV off on average (28% of the gap). That failed our check, as it did no better between like cases than predicting no change. On Si its +1/0 levels were on average 0.31 eV too low (28%), and its 0/−1 levels 0.13 eV too high (12%). On SiC those of a C adatom over a second-layer C, which may not be the measured centre, were 2.01 eV too high (62%). Against 46 measured levels of main-group defects in bulk crystals, placed in the middle of such stacks' channels, HSE06 gave a value for 43, and was 0.13 eV off on average (7% of the gap). That missed our marks, but beat predicting no change between like cases. Against 24 measured levels of transition metals placed likewise, HSE06 was 0.18 eV off on average (13% of the gap). That passed our check. Against 9 measured levels in insulators, which are less surely assigned, HSE06 gave a value for 7, and was 0.54 eV off on average (8% of the insulator's calculated gap), mostly too low. That missed our marks, but beat predicting no change between like cases. Against 36 measured valence offsets at insulators, HSE06 was 0.73 eV off on average (36% of their size), mostly too low. That missed our marks, but beat predicting no change between like cases. HSE06's isotropic hyperfine couplings were a median of 22% from 9 measured ones. That missed our marks, but beat predicting no change between like cases. A 4×4 k-mesh moved r²SCAN's formation energies of seven defects by up to 0.03 eV (about 1%) in a stack on Si that is 12 Å wide, and a Si vacancy's by 0.18 eV (about 5%) in one of 11 Å. The search for forms had one round unless the method says two, and it can miss a lower one, above all in a glass. After one round, a harder search put some charge over 0.1 eV lower in r²SCAN in 18 of 70 random defects, by 0.55 eV on average (19% of those formation energies) and up to 1.3. After two, a third round did so in 8 of 50 others, by 0.47 eV on average (23% of those formation energies) and up to 1.0. A state with fewer than two unpaired electrons had our DFT code's light search for lower electronic states, and its standard one lowered none of 180 such states. In 139 defects, VASP's r²SCAN levels on the same structures differed by 0.02 eV on average (0.8% of the first layer's HSE06 gap).", "notes": ["In HSE06's charge +1 the stack's own anions have bonded to each other (O87–O199), which takes two holes. A level that makes such a bond may be the stack's own, and the search reaches it beside only some defects.", "The defect may have further levels in its own layer's wider gap, since a charge whose orbital lies in the bands of amorphous In₃GaZn₂O₈ can't be kept on it here."], "conventions": "Edges, levels and orbitals count from each functional's own valence edge of amorphous In₃GaZn₂O₈, where that layer comes nearest to the defect. A formation energy has the Fermi level there, and exchanges atoms with α-Ga and hcp Hf. A solid element has its r²SCAN structure, a dense k-mesh, and no spin unless it's Cr, Mn, Fe, Co or Ni. A hybrid's energy for a metal is a doubtful zero, as the program often warned there of an unstable state, and its search lowered Co and Ni by 0.1 to 0.3 eV an atom. Atoms keep their numbers in the clean stack. The near atoms' places count from the defect's centre, with z across the layers. Each is at its periodic image nearest that, so a bond may cross the cell's edge. An IAO charge is an atom's charge in our DFT code's intrinsic atomic orbitals. A distortion includes any shift of whole layers against each other, which so small a cell can exaggerate.", "the_site_in_the_clean_stack_in_HSE06": {"atoms": [{"atom": "Hf180", "bonds_angstrom": ["O 1.966", "O 2.045", "O 2.059", "O 2.117", "O 2.205", "O 2.320"], "iao_charge": 1.55}]}, "band_edges_eV": {"HSE06": {"amorphous In₃GaZn₂O₈": {"valence": 0.0, "conduction": 2.26}, "amorphous HfO₂": {"valence": -0.47, "conduction": 5.08}}, "HISS": {"amorphous In₃GaZn₂O₈": {"valence": 0.0, "conduction": 3.19}, "amorphous HfO₂": {"valence": -0.51, "conduction": 5.85}}, "TASK": {"amorphous In₃GaZn₂O₈": {"valence": 0.0, "conduction": 2.07}, "amorphous HfO₂": {"valence": -0.65, "conduction": 4.67}}, "r²SCAN": {"amorphous In₃GaZn₂O₈": {"valence": 0.0, "conduction": 1.18}, "amorphous HfO₂": {"valence": -0.57, "conduction": 3.88}}}, "lowest held charges as the Fermi level rises through the gap of amorphous In₃GaZn₂O₈": {"HSE06": ["+1", "−1"], "HISS": ["+1", "−1"], "TASK": ["−1"], "r²SCAN": ["−1"]}, "charge_transition_levels": [{"charges": "+1/0", "eV": {"HSE06": 1.43, "HISS": 1.99, "TASK": 0.08, "r²SCAN": 0.3}, "against amorphous In₃GaZn₂O₈": {"in the gap": ["HSE06", "HISS", "TASK", "r²SCAN"]}, "in_HSE06": {"both_charges_can_be_the_lowest": false, "mass_weighted_distortion_angstrom_root_u": 7.0, "note": "The two charges differ in their bonds, so the distortion and any relaxation energy include that rebonding, which may have a barrier.", "from the edges of amorphous In₃GaZn₂O₈, eV": {"over_valence": 1.43, "under_conduction": 0.84}, "from the edges of amorphous HfO₂, eV": {"over_valence": 1.9, "under_conduction": 3.66}, "eV in a cell of twice the area": 1.31}}, {"charges": "+1/−1", "eV": {"HSE06": 0.89, "HISS": 1.36, "TASK": -0.17, "r²SCAN": -0.03}, "against amorphous In₃GaZn₂O₈": {"in the gap": ["HSE06", "HISS"], "under the valence edge": ["TASK", "r²SCAN"]}, "in_HSE06": {"both_charges_can_be_the_lowest": true, "mass_weighted_distortion_angstrom_root_u": 12.2, "note": "The two charges differ in their bonds, so the distortion and any relaxation energy include that rebonding, which may have a barrier.", "from the edges of amorphous In₃GaZn₂O₈, eV": {"over_valence": 0.89, "under_conduction": 1.37}, "from the edges of amorphous HfO₂, eV": {"over_valence": 1.36, "under_conduction": 4.19}, "eV in a cell of twice the area": 0.84}}, {"charges": "0/−1", "eV": {"HSE06": 0.36, "HISS": 0.72, "TASK": -0.43, "r²SCAN": -0.35}, "against amorphous In₃GaZn₂O₈": {"in the gap": ["HSE06", "HISS"], "under the valence edge": ["TASK", "r²SCAN"]}, "in_HSE06": {"both_charges_can_be_the_lowest": false, "mass_weighted_distortion_angstrom_root_u": 9.5, "note": "The two charges differ in their bonds, so the distortion and any relaxation energy include that rebonding, which may have a barrier.", "from the edges of amorphous In₃GaZn₂O₈, eV": {"over_valence": 0.36, "under_conduction": 1.9}, "from the edges of amorphous HfO₂, eV": {"over_valence": 0.83, "under_conduction": 4.72}, "at the fixed atoms of charge 0": {"vertical_level_eV": 2.54, "relaxation_energy_eV": 2.18}, "eV in a cell of twice the area": 0.37}}], "U = E(q+1) + E(q−1) − 2E(q), in eV, by q": {"0": {"HSE06": -1.07, "HISS": -1.26, "TASK": -0.51, "r²SCAN": -0.65}}, "charge_states": [{"charge": "+1", "formation_energy_eV": {"HSE06": 6.15, "HISS": 6.09, "r²SCAN": 7.2}, "in_HSE06": {"net_spin_moment_mu_B": 0, "atoms": [{"atom": "Ga261", "bonds_angstrom": {"O246": 1.907, "O64": 1.937, "O87": 1.943, "O139": 1.954, "O239": 1.984}, "iao_charge": 1.05}, {"atom": "Hf159", "bonds_angstrom": {"O131": 2.017, "O198": 2.091, "O129": 2.135, "O140": 2.15, "O64": 2.163, "O217": 2.214}, "iao_charge": 1.58, "iao_charge_in_the_clean_stack": 1.59}, {"atom": "O199", "bonds_angstrom": {"O87": 1.464, "Hf142": 2.202, "Hf175": 2.22}, "bond_angles_degrees": [66.4, 131.3, 135.9], "iao_charge": -0.45, "iao_charge_in_the_clean_stack": -0.78}], "new_bonds_angstrom": {"O64–Ga261": 1.94, "O87–O199": 1.46, "O87–Ga261": 1.94, "O139–Ga261": 1.95, "Hf142–O199": 2.2, "O239–Ga261": 1.98, "O246–Ga261": 1.91}, "broken_bonds_angstrom": {"Hf159–O199": 3.84}, "largest_move_of_a_host_atom_angstrom": {"within 5 Å": 1.34, "beyond": 0.2}, "included_correction_for_periodic_images_eV": 0.02, "near_atoms_angstrom": {"Ga261": [-0.07, 0.32, -0.39], "O87": [0.8, -0.21, 1.26], "O246": [-1.3, 1.38, 0.61], "O64": [-1.35, -0.77, -1.34], "O239": [1.33, -0.5, -1.52], "O199": [0.05, -1.34, 1.81], "O139": [0.05, 1.69, -1.78], "O92": [0.95, 2.84, 0.46], "O217": [-2.9, -1.06, 0.72], "Hf146": [-0.08, -1.69, -2.82], "Hf160": [-3.26, 0.92, 0.01], "Hf167": [-0.64, 3.39, -0.6], "Hf142": [2.08, -1.17, 2.63], "Hf170": [1.93, 1.29, -2.74], "O183": [-1.8, 0.46, 3.1], "Hf175": [-2.0, -1.46, 2.65], "Hf159": [-2.44, -2.57, -0.84], "O243": [-2.53, 2.24, -1.39], "O198": [-0.62, -3.24, -1.62], "O131": [-2.28, -4.01, 0.56], "O129": [-3.4, -2.8, -2.74], "O140": [-4.49, -2.89, -0.27]}}, "change of HSE06's formation energy in a cell of twice the area, eV": 0.07, "higher_forms_without_the_electronic_search": {"HSE06": [{"eV_higher": 0.14, "net_spin_moment_mu_B": 0, "new_bonds_angstrom": {"O64–Hf160": 2.64, "O87–O199": 1.46, "O87–Ga261": 1.92, "O92–Ga261": 1.97, "O139–Ga261": 2.04, "Hf142–O199": 2.18, "O239–Ga261": 1.92, "O246–Ga261": 1.87}, "broken_bonds_angstrom": {"Hf159–O199": 3.97}}], "r²SCAN": [{"eV_higher": 0.14, "net_spin_moment_mu_B": 0, "new_bonds_angstrom": {"O64–Hf160": 2.63, "O87–O199": 1.5, "O87–Ga261": 1.92, "O92–Ga261": 1.98, "O139–Ga261": 2.04, "Hf142–O199": 2.18, "O239–Ga261": 1.93, "O246–Ga261": 1.87}, "broken_bonds_angstrom": {"Hf159–O199": 3.96}}]}}, {"charge": "0", "formation_energy_eV": {"HSE06": 7.58, "HISS": 8.08, "r²SCAN": 7.5}, "in_HSE06": {"net_spin_moment_mu_B": 1, "atoms": [{"atom": "Ga261", "bonds_angstrom": {"O246": 1.917, "O87": 1.93, "O199": 1.975, "O239": 1.999, "O64": 2.053}, "iao_charge": 1.04}, {"atom": "O87", "bonds_angstrom": {"Ga261": 1.93, "Hf142": 2.02}, "bond_angles_degrees": [122.5], "iao_charge": -0.53, "iao_charge_in_the_clean_stack": -0.74}, {"atom": "O199", "bonds_angstrom": {"Ga261": 1.975, "Hf175": 2.147, "Hf142": 2.38}, "bond_angles_degrees": [105.0, 118.8, 123.1], "iao_charge": -0.72, "iao_charge_in_the_clean_stack": -0.78}, {"atom": "Hf159", "bonds_angstrom": {"O131": 2.023, "O198": 2.079, "O64": 2.137, "O140": 2.143, "O129": 2.143, "O217": 2.221}, "iao_charge": 1.57, "iao_charge_in_the_clean_stack": 1.59}], "new_bonds_angstrom": {"O64–Hf160": 2.8, "O64–Ga261": 2.05, "O87–Ga261": 1.93, "Hf142–O199": 2.38, "O199–Ga261": 1.98, "O239–Ga261": 2.0, "O246–Ga261": 1.92}, "broken_bonds_angstrom": {"Hf159–O199": 3.59}, "largest_move_of_a_host_atom_angstrom": {"within 5 Å": 1.07, "beyond": 0.22}, "hirshfeld_spins": {"O87": 0.61, "O199": 0.33}, "hyperfine_couplings_MHz": [{"atom": "O87", "isotope": "O-17", "isotropic": -32.4, "principal_values": [-240.7, 70.9, 72.5]}, {"atom": "O199", "isotope": "O-17", "isotropic": -62.3, "principal_values": [-177.0, -5.9, -4.1]}, {"atom": "Ga261", "isotope": "Ga-69", "isotropic": -168.8, "principal_values": [-175.0, -169.3, -162.0]}, {"atom": "Hf175", "isotope": "Hf-177", "isotropic": 10.5, "principal_values": [8.0, 8.6, 14.8]}], "localised_orbitals": [{"eV": 2.2, "spin": "down", "filling": 0.0, "share_on_the_near_atoms": 0.93, "largest_shares": {"O87": 0.54, "O199": 0.29}}], "included_correction_for_periodic_images_eV": 0.0, "near_atoms_angstrom": {"Ga261": [0.0, 0.0, 0.0], "O246": [-1.23, 1.33, 0.62], "O87": [1.43, 0.3, 1.26], "O199": [-0.07, -1.28, 1.5], "O239": [1.27, -0.55, -1.44], "O64": [-1.38, -0.8, -1.3], "O139": [0.04, 1.73, -1.86], "O92": [1.0, 2.92, 0.43], "O217": [-2.92, -1.09, 0.72], "Hf146": [-0.09, -1.66, -2.77], "Hf160": [-3.21, 0.88, 0.01], "Hf167": [-0.62, 3.32, -0.61], "Hf142": [2.06, -1.11, 2.56], "Hf170": [1.88, 1.33, -2.68], "Hf175": [-1.91, -1.48, 2.6], "O183": [-1.77, 0.43, 3.1], "O243": [-2.52, 2.22, -1.37], "Hf159": [-2.44, -2.59, -0.85], "O198": [-0.63, -3.26, -1.62], "O131": [-2.28, -4.02, 0.58], "O129": [-3.41, -2.8, -2.74], "O140": [-4.48, -2.9, -0.27]}}, "change of HSE06's formation energy in a cell of twice the area, eV": -0.05, "higher_forms_without_the_electronic_search": {"HSE06": [{"eV_higher": 0.06, "net_spin_moment_mu_B": 1, "new_bonds_angstrom": {"O64–Hf160": 2.62, "O87–Ga261": 1.83, "Hf142–O199": 2.46, "O199–Ga261": 1.88, "O239–Ga261": 1.96, "O246–Ga261": 1.91}, "broken_bonds_angstrom": {"Hf159–O199": 3.6}}]}}, {"charge": "−1", "formation_energy_eV": {"HSE06": 7.94, "HISS": 8.8, "r²SCAN": 7.15}, "in_HSE06": {"net_spin_moment_mu_B": 0, "atoms": [{"atom": "Ga261", "bonds_angstrom": {"O87": 1.846, "O199": 1.943, "O246": 1.945, "O239": 2.016, "O64": 2.192}, "iao_charge": 1.04}], "new_bonds_angstrom": {"O64–Ga261": 2.19, "O87–Ga261": 1.85, "O199–Ga261": 1.94, "O239–Ga261": 2.02, "O246–Ga261": 1.95}, "largest_move_of_a_host_atom_angstrom": {"within 5 Å": 0.28, "beyond": 0.21}, "included_correction_for_periodic_images_eV": 0.06, "near_atoms_angstrom": {"Ga261": [-0.07, -0.16, 0.11], "O87": [1.29, -0.05, 1.35], "O246": [-1.27, 1.29, 0.61], "O239": [1.18, -0.54, -1.43], "O199": [-0.85, -1.76, 0.9], "O64": [-1.51, -0.71, -1.45], "O139": [0.01, 1.81, -1.95], "O92": [1.0, 2.88, 0.42], "Hf146": [-0.17, -1.62, -2.77], "O217": [-3.16, -0.94, 0.78], "Hf167": [-0.63, 3.3, -0.62], "Hf160": [-3.3, 0.96, -0.01], "O183": [-1.66, 0.37, 3.09], "Hf170": [1.85, 1.38, -2.67], "Hf175": [-1.99, -1.52, 2.58], "Hf142": [2.26, -1.08, 2.6], "O243": [-2.53, 2.26, -1.38]}}, "change of HSE06's formation energy in a cell of twice the area, eV": -0.04, "higher_forms_without_the_electronic_search": {"r²SCAN": [{"eV_higher": 0.36, "net_spin_moment_mu_B": 0, "new_bonds_angstrom": {"O64–Hf160": 2.77, "O87–Ga261": 1.8, "O92–Ga261": 2.03, "O139–Ga261": 2.24, "O239–Ga261": 1.97, "O246–Ga261": 1.89}, "broken_bonds_angstrom": {"O129–Hf159": 3.09, "O140–Hf179": 2.91}}]}}], "to_add_to_HSE06's_formation_energies_eV": {"with Hf from amorphous HfO₂ that is in equilibrium with the element O": -10.39}, "agreement_of_the_functionals": {"formation_energies_of_one_sign": "3 of 3"}, "run_times": ["r²SCAN relaxation in our DFT code, 17 runs (260 atoms): 135 to 1,912 s each on 16 vCPUs (AMD EPYC, AMD EPYC 9755, Intel Xeon, Intel Xeon 6975P-C).", "search of the defect's forms with the learned potential PET-MAD, 2 runs (260 atoms): 206 to 247 s each on 16 vCPUs (AMD EPYC).", "r²SCAN single point with a search for lower states in our DFT code, 4 runs (260 atoms): 209 to 766 s each on 32 vCPUs (AMD EPYC, Intel Xeon).", "r²SCAN rough single points on the proposed forms in our DFT code, 3 runs (260 atoms): 56 to 231 s each on 16 vCPUs (AMD EPYC, Intel Xeon).", "relaxations with a learned potential, and not DFT, 4 runs (260 atoms): 10 to 19 s each on one shared H100.", "HSE06 relaxation in our DFT code (260 atoms): 35 s on one H200.", "HSE06 single point with a search for lower states in our DFT code (260 atoms): 1,199 s on 32 vCPUs (AMD EPYC).", "HSE06 relaxation in our DFT code, 5 runs (260 atoms): 308 to 1,612 s each on 32 vCPUs (AMD EPYC, Intel Xeon).", "HSE06 single point with a search for lower states in our DFT code, 4 runs (260 atoms): 65 to 94 s each on one H100.", "HISS single point with a search for lower states in our DFT code, 3 runs (260 atoms): 82 to 90 s each on one H100.", "HISS single point with a search for lower states in our DFT code (260 atoms): 1,479 s on 32 vCPUs (AMD EPYC).", "TASK single point with a search for lower states in our DFT code, 3 runs (260 atoms): 20 to 27 s each on one H100.", "TASK single point with a search for lower states in our DFT code (260 atoms): 177 s on 32 vCPUs (AMD EPYC).", "r²SCAN relaxation in our DFT code (260 atoms): 19 s on one H100.", "HSE06 relaxation in our DFT code, 4 runs (520 atoms): 41 to 167 s each on one H100."]}